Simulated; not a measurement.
{"formula": "NdMgNi4", "space_group": "F-43m", "property": "orbital make-up of the electronic states", "method": {"name": "r²SCAN, with Löwdin's projections of the states", "program": "our DFT code", "known_error": "In our tests on 61 crystals, our DFT code and VASP agreed within 0.05 eV on a centre and 1 point on a share nine times in ten, but another choice of orbitals often changes a share by 10 to 60% of itself, and typically moves a centre by 0.1 eV, or by 0.3 for an early metal's d and 0.7 for a metal's p."}, "notes": ["Our DFT code projects the states on free atoms' orbitals, made orthogonal by Löwdin's method, and our own script averages over energy, so counts and shares are approximate.", "A shell's centre is the mean energy of the middle 80% of its filled states, over all its element's atoms, and its marks are the means around their 10% and 90% points. Its count includes its share of the bonds, so a formally empty shell has one too.", "Energies are from the Fermi level, and states are counted down to −12 eV, or −17 for Nd 5d. A shell may have gaps between its marks, so its centre is a mean and needn't be a level. Weight in a distant band can pull a mark far out, and the centre too.", "Densities of states are of both spins, and are converged to about 5%, except beside narrow peaks and in dips. Those at the Fermi level are averaged over about 0.1 eV, so beside a steep edge they take in its tail.", "The rest of the states lies in shells that aren't named, such as most elements' outer s, or in no orbital, as between the atoms. Most metals' empty p shells aren't projected on, so their neighbours' counts and shares take in part of that weight.", "The d shell of Nd is wide enough to take in part of the neighbours' states, so its weight in the filled states and at the Fermi level can be too high.", "The remaining notes are on the crystal's structure and ground state.", "Nd is calculated as trivalent, with its 4f electrons held in the core, so their moment and levels are left out. Its PAW file is pslibrary's, regenerated with an added f projector that was set by agreement with VASP."], "caution": "The crystal's structure or ground state is in some doubt; see the notes after the results.", "structure": {"cell": {"a": 7.031}, "sites": [["Nd", "4a", 0, 0, 0], ["Mg", "4c", 0.25, 0.25, 0.25], ["Ni", "16e", 0.6232, 0.6232, 0.6232]], "relaxed_in": "r²SCAN", "starting_structure": "a calculated one from the Materials Project"}, "values": {"filled_shells": {"Nd 5d": {"electrons_per_atom": 3.0, "centre_eV": -2.59, "lower_mark_eV": -4.5, "upper_mark_eV": -0.7}, "Ni 3d": {"electrons_per_atom": 8.9, "centre_eV": -1.7, "lower_mark_eV": -3.1, "upper_mark_eV": -0.6}}, "states_at_the_fermi_level_per_eV_per_atom": 0.56, "mean_states_per_eV_per_atom_in_ranges_from_the_fermi_level": {"−1.5 to 0 eV": 1.91, "−0.3 to 0 eV": 1.08, "0 to 0.3 eV": 0.46, "0 to 1.5 eV": 0.51}, "shares_at_the_fermi_level_percent": {"Ni 3d": 78, "Nd 5d": 7, "the rest": 15}, "states_at_the_fermi_level_per_eV_per_atom_of_its_element": {"Nd 5d": 0.24, "Ni 3d": 0.65}}, "ground_state": {"method": "r²SCAN", "program": "our DFT code", "energy_above_hull_meV_per_atom": 0, "magnetic_order_without_4f_moments": "ferromagnetic", "kind_of_order_is_decided_in_this_method": false}, "notes_on_the_results": {"notes": ["Within 1.5 eV of the Fermi level the density of states, per eV and atom and averaged over about 0.1 eV, is highest (3.12) at −0.85 eV. It stays above half of that from −2.68 to −0.68 eV, which reaches beyond those 1.5 eV. Within 1.5 eV of the Fermi level it is lowest (0.38) at +0.45 eV.", "The remaining notes are on the crystal's structure and ground state.", "The magnetic order is undecided, since the lowest states are too close to rank with confidence. DFT often gives a metal weak moments, outside its 4f shells, that the real one lacks, so this one's may not be real."]}, "run_times": {"this_property": ["Our DFT code, r²SCAN single point with density of states (6 atoms, 9×9×9 k-mesh, 16×16×16 k-mesh for the density of states, spin-polarised): 77 s on 4 vCPUs (AMD EPYC)."]}}